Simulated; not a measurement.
{"formula": "Rb7Mn12Sb12", "space_group": "C2/m", "property": "a calculation that gave no result", "of": {"calculation": "magnetocrystalline anisotropy", "settings": {"functional": "r2SCAN", "self-consistent": false}}, "method": {"name": "magnetocrystalline anisotropy, for the crystal as relaxed in r²SCAN+rVV10", "program": "dft"}, "notes": ["The remaining notes are on the crystal's structure and ground state.", "r²SCAN+rVV10 can give a metal moments that are too large, or that the real one lacks, and can choose the wrong order.", "r²SCAN's large moments on Mn made several metals' volumes over 5% too large in our tests."], "structure": {"cell": {"a": 26.367, "b": 4.402, "c": 16.567, "beta": 102.9}, "sites": [["Rb", "2a", 0, 0, 0], ["Rb", "4i", 0.0782, 0, 0.5592], ["Rb", "4i", 0.12, 0, 0.87], ["Rb", "4i", 0.2388, 0, 0.71], ["Mn", "4i", 0.0465, 0, 0.2891], ["Mn", "4i", 0.1655, 0, 0.1245], ["Mn", "4i", 0.2101, 0, 0.4577], ["Mn", "4i", 0.2787, 0, 0.9598], ["Mn", "4i", 0.3733, 0, 0.6171], ["Mn", "4i", 0.399, 0, 0.8018], ["Sb", "4i", 0.1518, 0, 0.2915], ["Sb", "4i", 0.2692, 0, 0.1224], ["Sb", "4i", 0.3153, 0, 0.4615], ["Sb", "4i", 0.3835, 0, 0.955], ["Sb", "4i", 0.4783, 0, 0.6217], ["Sb", "4i", 0.4973, 0, 0.1997]], "relaxed_in": "r²SCAN+rVV10", "starting_structure": "a measured one from the Crystallography Open Database"}, "ground_state": {"method": "r²SCAN+rVV10", "program": "dft", "energy_above_hull_meV_per_atom": 2, "magnetic_order": "antiferromagnetic"}, "notes_on_the_results": {"notes": ["The anisotropy is not settled, since the spins' response to spin–orbit coupling comes out unstable. An unstable response may be the method's fault, or the calculated collinear order may be no minimum."]}, "run_times": {"this_calculation": ["r²SCAN single point with force-theorem magnetic anisotropy, stopped by an error, 2 runs (31 atoms, 60 k-points, spin-polarised): 13 to 19 min each on 16 vCPUs (AMD EPYC).", "r²SCAN single point with force-theorem magnetic anisotropy, stopped by an error (31 atoms, 60 k-points, spin-polarised): 31 min on 32 vCPUs (Intel Xeon).", "Together these used 25 vCPU-hours."]}}